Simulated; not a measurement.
{"property": "adsorption energy", "adsorbate": "SiMe3Cl", "adsorbate_name": "chlorotrimethylsilane", "adsorbate_formula": "C3H9ClSi", "surface": "α-cristobalite SiO₂(101) with 4.9 single silanols per nm²", "series": ["Adsorption of trimethylsilyl compounds, Me3SiX, on α-cristobalite SiO₂(101) with 4.9 single silanols per nm², changing the group X", "Adsorption of the methylchlorosilanes on α-cristobalite SiO₂(101) with 4.9 single silanols per nm², changing the number of Cl", "Adsorption of SiMe3Cl on hydroxylated crystalline oxides, changing the oxide", "Adsorption of SiMe3Cl on hydroxylated SiO₂, changing its form and face", "Adsorption of SiMe3Cl on the metals, nitrides and oxides that meet in selective deposition, changing the surface", "Adsorption of SiMe3Cl on α-cristobalite SiO₂(101), changing how the surface is ended"], "definition": "The energy of the slab with one adsorbate, less those of the relaxed clean slab and the free adsorbate, so that a negative one means binding. It has no zero-point, thermal or spin–orbit term.", "method": "Plane-wave PAW DFT, with a dipole correction and Gaussian smearing of 0.01 eV, extrapolated to none. r²SCAN+rVV10 relaxed the slabs at a cutoff of 570 eV with the Γ point. rev-vdW-DF2, RPBE-D3, HSE06-D3 and ωB97M-V are self-consistent single points on those structures, at 510 eV (570 for ωB97M-V). D3 is the dftd3 library's, with zero damping for RPBE and Becke–Johnson damping for HSE06. The free adsorbate is in a box, at Γ, relaxed from a conformer that the learned potential OrbMol chose. The DFT code's cutoffs are the middle of a smooth edge, and its single points have its search for lower electronic states. The slab's runs have no spin, and that with the adsorbate was tested for a magnetic state.", "slab": "The slab was cut from the bulk crystal, with two sheets of tetrahedra. Its lowest layers are held at the bulk's places, and their cut bonds are capped with H. Its top was annealed with the learned potential PET-MAD-S 1.6, and r²SCAN+rVV10 then chose among several forms. Its cell has 64 O, 32 Si and 16 H, and one adsorbate on one side, which is 0.61 per nm².", "search": "The learned potential PET-MAD with D3 and another learned potential proposed poses from 240 starts and 72 further moves. DFT took a few steps in 10 trials, and went on to relax 4. The search was for the whole molecule, and didn't look for its reactions, whose products may lie much lower. Starts were put in contact, so a barrier may lie between the gas and a structure here.", "known_errors": "Against 14 measured energies of small molecules on hydroxylated silica, r²SCAN+rVV10 failed our check. It missed them by 0.51 eV on average (95% of their mean), mostly binding too strongly, and changes between like cases by 0.30 eV (326%). The other methods' errors in the energies were 83% in rev-vdW-DF2, 78% in RPBE-D3, 101% in HSE06-D3 and 93% in ωB97M-V. All but one of those cases set a powder against the best site of a small patch of glass, which has deep hollows and strained Si. They leave out additions across a Si–O bond, by a rule made after the first results. On quartz, the one crystal, r²SCAN+rVV10's error was 5%. None of those adsorbates had Cl or Si. In 76 adsorptions of molecules on silicon and, less often, its oxide and nitride, mostly weak ones, the mean differences from our values corrected to CCSD(T) were 8% (0.05 eV) for r²SCAN+rVV10, 10% for rev-vdW-DF2, 12% for ωB97M-V, 15% for RPBE-D3 and 17% for HSE06-D3. In 70 random cases, two searches that were at least as thorough as this one differed by over 0.05 eV in five (by up to 1.2 eV, or about 50%), and in a sixth only one of them found a minimum with the molecule whole. So a lower structure is missed in a few per cent or more. In 25 cases, 1.3 to 2 times the area moved the energy by 0.02 eV on average (1%), and 0.19 at most. In 27 cases on nine crystalline faces, a slab half as thick again moved it by 0.01 eV on average (1%) and 0.08 at most, but on rutile TiO₂(110) the thickness moved it by up to 0.3 eV (12%).", "adsorption_energy_eV": {"r²SCAN+rVV10": -0.57, "rev-vdW-DF2": -0.52, "RPBE-D3": -0.49, "HSE06-D3": -0.66, "ωB97M-V": -0.59}, "agreement": "The 5 functionals agree on the sign. They span 0.17 eV, or 30% of r²SCAN+rVV10's value.", "log10_of_the_desorption_rate_per_s": {"about": "Only an estimate, which takes the binding energy for the barrier. Its prefactor of 1e16 per second is assumed, and could be off by two or three powers of ten. Each 0.1 eV of error in the energy is about another, and r²SCAN+rVV10 mostly binds too strongly, so the true rate is probably higher, and may lie outside the range. A reaction may come first.", "150 °C": {"r²SCAN+rVV10": 9, "range_over_the_functionals": [8, 10]}, "300 °C": {"r²SCAN+rVV10": 11, "range_over_the_functionals": [10, 12]}}, "in_r²SCAN+rVV10": {"geometry": {"about": "A bond here is a distance within 0.4 Å of the sum of two covalent radii, or 0.3 Å with H.", "binding": "No atom of it is within bonding distance of the surface. It accepts 2 hydrogen bonds.", "hydrogen_bonds_ang": [{"surface O–H···Cl": 2.29}, {"surface O–H···Cl": 2.46}], "height_of_its_lowest_C_over_the_outermost_O_ang": 1.43, "its_most_changed_bonds_free_and_adsorbed_ang": {"Si–Cl": [[2.081, 2.132]]}, "largest_move_in_the_slab_but_for_H_ang": {"O": 0.33}, "shortest_distance_to_its_periodic_images_ang": 8.84}, "parts_of_the_energy_eV": {"straining_the_slab": 0.18, "straining_the_adsorbate": 0.04, "joining_the_two_in_those_shapes": -0.79}, "rVV10's_term_within_the_whole_eV": -0.28, "bader_charges_e": {"net_on_the_adsorbate's_atoms": 0.04, "at_its_closest_bonds_before_and_after": {"surface H (which had bonds to 1 O)": [0.62, 0.62], "adsorbate Cl (which had bonds to 1 Si)": [-0.81, -0.79]}}, "dipole_of_the_free_adsorbate_debye": 2.26, "shift_of_the_vacuum_level_on_adsorption_eV": -0.52, "other_relaxed_structures": [{"binding": "No atom of it is within bonding distance of the surface, and it has no ordinary hydrogen bond.", "energy_from_the_same_zero_eV": -0.41}], "structure": {"about": "In Å, from the slab's nearest atom, with z along the outward normal.", "cell_ang": [[12.857, 0.0, 0.0], [-2.052, 12.692, 0.0], [0.0, 0.0, 29.0]], "adsorbate": ["Si -0.19 -2.90 1.92", "C -1.80 -2.41 1.14", "H -2.55 -3.17 1.35", "H -2.15 -1.46 1.55", "H -1.72 -2.31 0.06", "C -0.29 -2.85 3.77", "H -0.99 -3.62 4.13", "H 0.69 -3.05 4.23", "H -0.64 -1.88 4.13", "C 0.55 -4.49 1.31", "H 1.49 -4.70 1.83", "H -0.14 -5.31 1.49", "H 0.75 -4.47 0.24", "Cl 1.20 -1.37 1.39"], "nearest_atoms_of_the_slab": ["H 0.00 0.00 0.00", "H 2.86 -2.25 -0.18", "O -0.89 -3.95 -1.68", "O -2.29 -5.57 -0.22", "O 1.62 -3.80 -2.40", "O -2.10 -0.67 -2.50", "O 0.28 -1.62 -2.18", "O -0.47 0.49 -0.70", "Si 0.16 -3.17 -2.62", "Si -2.15 -4.96 -1.71", "O 3.45 -2.91 -0.58", "Si -0.58 -0.24 -2.15", "O 3.13 0.68 -0.28", "H -3.04 -6.14 -0.06", "O -3.49 -4.12 -2.10", "H 3.44 1.14 0.50", "Si 3.17 -3.44 -2.09", "O -4.58 -0.82 -1.64", "O 0.27 -7.26 -2.11"]}}, "orbital_levels_from_the_vacuum_eV": {"about": "A thin slab's edges differ from a thick crystal's, and may be those of either face. An empty level within 1.2 eV of the vacuum is left out.", "r²SCAN+rVV10": {"clean_slab_over_the_whole_zone": {"highest_filled": -8.31, "lowest_empty": -1.59}, "free_adsorbate": {"highest_filled": -7.3}, "with_the_adsorbate_on_the_mesh": {"highest_filled": -7.53, "shares_of_those_on_the_adsorbate": [0.96]}}, "HSE06": {"clean_slab_over_the_whole_zone": {"highest_filled": -9.17, "lowest_empty": -1.4}, "free_adsorbate": {"highest_filled": -7.95}, "with_the_adsorbate_on_the_mesh": {"highest_filled": -8.15, "shares_of_those_on_the_adsorbate": [0.97]}}}, "runs_below": "They are those on the slab with its adsorbate, and any that ran out of memory. The references' had like inputs, and are left out with their warnings. The first steps were stopped after six on purpose, which the DFT code can call a failure.", "run_times": ["relaxations with a learned potential, and not DFT, 2 runs (126 atoms): 3 to 42 s each on one shared H100.", "anneals by molecular dynamics, and relaxations with a learned potential, and not DFT (126 atoms): 38 s on one shared H100.", "search for poses with the learned potential PET-MAD-S 1.6.0 and D3 (126 atoms): 1,621 s on 16 vCPUs (AMD EPYC).", "r²SCAN+rVV10 first steps from several poses in the DFT code, 3 runs (126 atoms): 132 to 269 s each on 8 vCPUs (AMD EPYC).", "r²SCAN+rVV10 relaxation, 4 runs (126 atoms): 29 to 173 s each on 8 vCPUs (AMD EPYC).", "r²SCAN+rVV10 single point, 3 runs (126 atoms): 78 to 123 s each on 8 vCPUs (AMD EPYC).", "rev-vdW-DF2 and RPBE single points (126 atoms): 27 s on 8 vCPUs (AMD EPYC).", "HSE06 single point (126 atoms): 17 s on one H200.", "ωB97M-V single point (126 atoms): 23 s on one H200."]}